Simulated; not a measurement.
{"formula": "ZrTi2Zn", "space_group": "P4/mmm", "property": "electric field gradients and quadrupole couplings", "method": {"name": "r²SCAN", "program": "our DFT code", "known_error": "In our tests on 74 crystals, none a known magnet or with a U, 83 quadrupole couplings lay typically 10% from the measured ones, but small ones can be far off, and in four salts with nearly degenerate d orbitals Fe's Mössbauer splittings were mostly 1.6 to 3 times too large."}, "notes": ["The gradients are for atoms at rest. Vzz is the tensor's principal value of largest size. A coupling is the size of eQVzz/h, for the isotope's tabulated quadrupole moment Q (Stone, IAEA, INDC(NDS)-0833, 2021).", "The gradients are those of the magnetic state, whose order, uneven filling of the orbitals or slight distortion can give a site a gradient or an asymmetry that the structure's symmetry forbids. Where it makes a site's atoms differ, the largest is given. An NQR line leaves out the hyperfine field of that order, which would split it.", "The remaining notes are on the crystal's structure and ground state.", "r²SCAN can give a metal moments that are too large, or that the real one lacks, and can choose the wrong order."], "caution": "Some of these results are doubtful; see the notes after them.", "values": {"sites": {"Zr": {"Vzz_1e21_V_per_m2": 5.09, "asymmetry": 0.0, "isotope": "91Zr", "quadrupole_coupling_size_MHz": 21.7, "highest_NQR_line_MHz": 6.5}, "Ti": {"Vzz_1e21_V_per_m2": 0.53, "asymmetry": 0.58, "isotope": "49Ti", "quadrupole_coupling_size_MHz": 3.15, "highest_NQR_line_MHz": 0.651}, "Zn": {"Vzz_1e21_V_per_m2": 0.77, "asymmetry": 0.0, "Vzz_axis": "along c", "isotope": "67Zn", "quadrupole_coupling_size_MHz": 2.28, "highest_NQR_line_MHz": 0.684}}}, "structure": {"cell": {"a": 4.123, "c": 4.176}, "sites": [["Zr", "1a", 0, 0, 0], ["Ti", "2e", 0, 0.5, 0.5], ["Zn", "1c", 0.5, 0.5, 0]], "relaxed_in": "r²SCAN", "starting_structure": "a calculated one from the Alexandria database"}, "ground_state": {"method": "r²SCAN", "program": "our DFT code", "energy_above_hull_meV_per_atom": 59, "magnetic_order": "antiferromagnetic"}, "repeats": [{"of": "a calculation of field gradients", "report": ["Electric field gradients at Zn, by VASP in r²SCAN, for the crystal at rest. Vzz is the tensor's principal value of largest size, in 10²¹ V/m², and η its asymmetry. C_Q is the size of eQVzz/h, for ⁶⁷Zn, which has spin 5/2 and Q = +122 mb. Every atom is held where it was in our DFT code's calculation of the field gradients.", "Zn: Vzz = +0.92 along c and η = 0, so ⁶⁷Zn has C_Q = 2.72 MHz and its highest NQR line at 0.815 MHz.", "Vzz at other sites: Zr +5.04, Ti +0.66.", "In our tests in r²SCAN, gradients of under 10²¹ V/m² differed between the two codes by 0.09 × 10²¹ or more at one site in ten.", "The number of sites follows from the structure, which the repeat holds, so it isn't checked."]}], "notes_on_the_results": {"notes": ["At Zr and Ti, a coarser mesh of k-points may change the gradient by up to a quarter, or by 0.04 × 10²¹ V/m² where it is small."]}, "run_times": {"this_property": ["Our DFT code, r²SCAN single point with electric field gradients, 2 runs (8 atoms, spin-polarised): 22 s (1,280 k-points) and 37 s (2,744 k-points) on 16 vCPUs (AMD EPYC)."]}}